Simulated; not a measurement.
{"formula": "MgAl2S4", "space_group": "R-3m", "property": "relaxed structure and formation energy", "method": {"name": "r²SCAN+rVV10", "program": "dft", "known_error": "On layered crystals in our tests, it missed measured formation enthalpies by 0.08 eV per atom and volumes by 1.9% on average. Its competing phases and elements may have used any of our builds. Put on one zero, their energies agreed within 0.13 meV per atom in nine of ten, but about one magnetic run in fifty ended in another state."}, "notes": ["The hull is built from a list of measured and predicted phases of these elements, in the same method. Most of those were relaxed by a learned potential and then loosely by DFT, which in a few left the potential's cell as it was.", "A label such as S1 counts that element's sites, in the structure's order.", "The formation energy is relative to hcp Mg, fcc Al and orthorhombic S₈.", "The gap in r²SCAN+rVV10 is typically 20 to 30% too narrow, by our tests."], "values": {"formation_energy_eV_per_atom": -1.376, "energy_above_hull_meV_per_atom": 38, "cohesive_energy_eV_per_atom": 4.46, "band_gap_eV": 2.45, "gap_is_direct": false, "least_direct_gap_eV": 2.74, "density_g_per_cm3": 2.39, "volume_Å3_per_atom": 20.52, "magnetic_order": "none", "dimensions_of_bonding": 2, "is_polar": false, "nearest_neighbours_Å": {"Al–S": 2.16, "Mg–S": 2.54}, "neighbours": {"Mg": "6 S at 2.54 Å [MgS₆ octahedron, angles 87 to 93°]", "Al": "4 S (1 at 2.16 and 3 at 2.33 Å) [AlS₄ tetrahedron, angles 104 to 114°]", "S1": "3 Al at 2.33 Å", "S2": "1 Al at 2.16 Å and 3 Mg at 2.54 Å"}, "shortest_distances_of_other_pairs_Å": {"Mg–Mg": 3.69, "Al–Al": 3.69}, "lowest_mixture_of_other_formulas": [{"formula": "Al2S3", "space_group": "I4_1/amd", "share_of_atoms": 0.714, "formation_energy_eV_per_atom": -1.26, "structure_is_from": "the Materials Project"}, {"formula": "MgS", "space_group": "Fm-3m", "share_of_atoms": 0.286, "formation_energy_eV_per_atom": -1.699, "structure_is_from": "the Materials Project"}], "energy_above_that_mixture_meV_per_atom": 10}, "measured": ["Measured on MgAl2S4 (Pnma): band gap 4.33 eV (single crystal, 13 K, optical absorption).", "Measured on MgAl2S4 (Pnma): band gap 4.14 eV (single crystal, 300 K, optical energy gap).", "Measured on MgAl2S4 (Pnma): optical gap 4.33 eV (at 13 K, by optical absorption, on a single crystal).", "Measured on MgAl2S4 (Pnma): volume 19.10 Å³/atom (diffraction)."], "structure": {"cell": {"a": 3.685, "c": 36.643}, "sites": [["Mg", "3a", 0, 0, 0], ["Al", "6c", 0, 0, 0.2369], ["S", "6c", 0, 0, 0.1224], ["S", "6c", 0, 0, 0.2957]], "relaxed_in": "r²SCAN+rVV10", "before_relaxation": {"source": "a calculated one from the Materials Project", "space_group": "R-3m", "cell": {"a": 3.715, "c": 38.883}, "sites": [["Mg", "3a", 0, 0, 0], ["Al", "6c", 0, 0, 0.242], ["S", "6c", 0, 0, 0.1162], ["S", "6c", 0, 0, 0.2978]]}}, "notes_on_the_results": {"notes": ["DFT reaches this structure both by itself and after a learned potential has taken the relaxation's first steps. No distortion of lower symmetry was looked for, except any that an order of spins or orbitals brings, so the crystal may be unstable against one.", "Through its 6 S, Mg shares edges with 6 Mg, and corners with 6 Al. Through its 4 S, Al shares corners with 3 Mg and 6 Al (Al–S–Al 104°).", "The strongest bonds, judged by their lengths, form layers, and the shortest contact between those is S–S at 3.88 Å.", "The crystal lies 38 meV per atom above another structure of this formula, a measured one (COD 1536643) in space group Pnma. That structure has a formation energy of −1.413 eV per atom and 19.0 Å³ per atom, and is listed with 28 atoms in its primitive cell. On its own mesh of k-points, that structure's gap is 3.5 eV in r²SCAN+rVV10.", "No moments survive from a start with parallel spins.", "The band gap is indirect, from Γ to the zone-boundary point k = (0.5, 0, 0.5). The least direct gap lies at Γ. Here k is in the reciprocal axes of the conventional cell."]}, "run_times": {"relaxation_and_ground_state": ["r²SCAN+rVV10 single point, 2 runs (7 atoms, 100 k-points, spin-polarised): 4 to 7 s each on 4 vCPUs (AMD EPYC).", "r²SCAN+rVV10 relaxation, 3 runs (7 atoms): from 5 s (49 k-points, 4 steps) to 9 s (49 k-points, 7 steps) on 4 vCPUs (AMD EPYC), summing to 23 s.", "r²SCAN+rVV10 relaxation (7 atoms, 256 k-points, 2 steps): 4 s on 16 vCPUs (AMD EPYC).", "r²SCAN+rVV10 single point with band energies, 2 runs (7 atoms, 100 k-points): 4 s (bands at 19 k-points) and 7 s (bands at 59 k-points) on 4 vCPUs (AMD EPYC).", "Together these used 4.1 vCPU-minutes."]}}